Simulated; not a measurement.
{"formula": "CaMg6ZnO8", "space_group": "P4/mmm", "property": "band gap", "method": {"name": "HSE06, without phonons or spin–orbit coupling, but for the values that name the coupling", "program": "dft", "known_error": "In our tests on crystals other than halides to which it gave 4 to 6 eV, HSE06 missed 14 measured band gaps by 0.4 eV on average, nearly always too narrow, and 28 edges of absorption by as much, either way."}, "notes": ["Whether the gap is direct is left open, since the calculated cell is nearly 8 copies of a smaller one, whose bands it folds together."], "caution": "The crystal's structure or ground state is in some doubt; see the notes after the results.", "structure": {"cell": {"a": 4.323, "c": 8.563}, "sites": [["Ca", "1a", 0, 0, 0], ["Mg", "1b", 0, 0, 0.5], ["Mg", "1d", 0.5, 0.5, 0.5], ["Mg", "4i", 0, 0.5, 0.2562], ["Zn", "1c", 0.5, 0.5, 0], ["O", "2e", 0, 0.5, 0.5], ["O", "2f", 0, 0.5, 0], ["O", "2g", 0, 0, 0.2647], ["O", "2h", 0.5, 0.5, 0.2532]], "relaxed_in": "r²SCAN", "starting_structure": "a calculated one from the Alexandria database"}, "values": {"band_gap_eV": 4.53, "gap_type": null, "least_direct_gap_eV": null, "band_gap_with_spin_orbit_eV": 4.53}, "ground_state": {"method": "r²SCAN", "program": "dft", "energy_above_hull_meV_per_atom": 84, "band_gap_eV": 3.49, "magnetic_order": "none"}, "notes_on_the_results": {"notes": ["Spin–orbit coupling doesn't change the gap in r²SCAN on this structure, and so is taken not to change HSE06's.", "The remaining notes are on the crystal's structure and ground state.", "Learned potentials relaxed some other structures of this formula and put them higher, and DFT didn't calculate them, so one may still be lower."]}, "run_times": {"this_property": ["HSE06 single point with band energies (16 atoms, 75 k-points, bands at 2 k-points): 16 s on 16 vCPUs (AMD EPYC).", "r²SCAN+SOC single point with band energies (16 atoms, 64 k-points, with a search for the band edges over many further k-points): 12 s on 16 vCPUs (AMD EPYC).", "Together these used 7.5 vCPU-minutes.", "Of these, the runs added for a study of the band edges with spin–orbit coupling (methods run: r²SCAN+SOC) used 3.2 vCPU-minutes.", "A calculation may also rest on runs that weren't added for it."]}}